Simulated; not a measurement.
{"formula": "AgCdInS3", "space_group": "Cm", "property": "point defect", "of": {"defect": "Mg on In's site"}, "method": {"name": "HSE06 supercell at one k-point, with the atoms held where r²SCAN+rVV10 left them after a search in PBEsol, and corrected for its size", "program": "VASP 6.6.1, with our DFT code for the band gap and the permittivities, and pydefect 0.10.1 for the correction"}, "notes": ["Charges from +3 to −1 were calculated, in a supercell of 48 atoms whose images lie 10.0 Å apart. There, at one mean-value k-point, away from Γ, VASP relaxed 15 defect structures with PBEsol, and then, with r²SCAN+rVV10, the best at each charge that the defect held. A relaxation stops, often at its first step in the second functional, once it is predicted to gain under 4 meV more in the first or 8 meV in the second, and that gain is counted. One that runs out of steps may have up to 50 meV left. The size correction (after Kumagai and Oba) uses a static permittivity of 9.2 to 10.3 by axis.", "Only the nearest neighbours are listed, so longer bonds may be left out.", "The remaining notes are on the crystal's structure and ground state.", "r²SCAN+rVV10 puts Cu's and Ag's filled d levels too high, so such a compound's gap is typically 0.6 to 1.1 eV too narrow, and can close."], "caution": "Some of these results are doubtful; see the notes after them.", "values": {"host_band_gap_eV": 1.25, "stable_charges": [0, -1], "transition_levels": [{"charges": "0/-1", "above_valence_band_eV": null, "below_conduction_band_eV": null}]}, "structure": {"cell": {"a": 13.647, "b": 4.076, "c": 5.87, "beta": 115.59}, "sites": [["Ag", "2a", 0, 0, 0], ["Cd", "2a", 0.3358, 0, 0.3373], ["In", "2a", 0.6627, 0, 0.6511], ["S", "2a", 0.167, 0, 0.9073], ["S", "2a", 0.5004, 0, 0.2547], ["S", "2a", 0.829, 0, 0.5848]], "relaxed_in": "r²SCAN+rVV10", "starting_structure": "a calculated one, made by putting other elements into a structure from the Materials Project or the Crystallography Open Database and relaxing it with the learned potential PET-OMat"}, "ground_state": {"method": "r²SCAN+rVV10", "program": "our DFT code", "energy_above_hull_meV_per_atom": 20, "magnetic_order": "none"}, "notes_on_the_results": {"notes": ["VASP then ran HSE06 on two of the defect's structures and on the perfect cell, with the atoms held. Those are the states that were stable in r²SCAN or might become so, and the hybrid hasn't tested any other charge. The valence-band top is the perfect cell's highest level, moved by r²SCAN's step from its k-point to the true top, and the gap of 1.3 eV is HSE06's by our DFT code.", "A carrier that is widely spread in r²SCAN isn't shown to be localised in the hybrid. In so small a cell its exchange with itself and the size correction then make its level too deep, so that isn't settled. In our tests such acceptors came out 0.15 to 0.35 eV deeper than measured.", "As the Fermi level rises through the gap, the defect's charge goes from 0 to −1. (0/−1) isn't settled, and came out 0.10 eV above the valence-band top and 1.16 eV below the conduction-band bottom. No positive state was found to be stable in the gap.", "Counting from the valence-band top, the study from r²SCAN+rVV10's energies, in the same gap, has (0/−1) not settled.", "At a charge of −1, it has 4 S at 2.36 to 2.47 Å, where In had 4 S at 2.42 to 2.52 Å. At a charge of 0, with one unpaired electron and 71% of the atoms' spin on three S and two Ag, it has 4 S at 2.39 to 2.47 Å, where In had 4 S at 2.42 to 2.52 Å.", "At a charge of 0 the structure wasn't relaxed in the hybrid, and may spread the hole too far in so polar a crystal, so its level may be deeper."], "on_the_method": {"known_error": "Only two deep acceptors' levels were checked, which were 0.06 and 0.13 eV deeper than measured."}}, "run_times": {"this_property": ["Our DFT code, r²SCAN single point, 2 runs (6 atoms): 6 s (64 k-points) and 18 s (243 k-points) on 4 vCPUs (Intel Xeon).", "Our DFT code, r²SCAN single point with band energies, 2 runs (6 atoms, 144 k-points): 10 s (bands at 10 k-points) and 29 s (bands at 283 k-points) on 4 vCPUs (Intel Xeon).", "Our DFT code, HSE06 single point with band energies (6 atoms, 135 k-points, bands at 1 k-point): 2.4 min on 16 vCPUs (Intel Xeon).", "Our DFT code, r²SCAN single point with band energies (6 atoms, 135 k-points, bands at 4 k-points): 5 s on 4 vCPUs (Intel Xeon 6975P-C).", "Our DFT code, r²SCAN DFPT Γ-point phonons, permittivity and Born charges with their ground state (6 atoms, 243 k-points, further k-points of its own for the field's response): 7 s on one H100 GPU.", "pydefect, finite-size charge corrections, 23 runs: 2 to 3 s each on 4 vCPUs, summing to 56 s.", "Its runs, timed or not, include those on the perfect crystal, and the semilocal search for the defect's structures."]}}